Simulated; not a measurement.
{"formula": "CuAlTe2", "space_group": "I-42d", "property": "relaxed structure and ground state", "method": {"name": "r²SCAN", "program": "dft", "spin_orbit_shift_from": {"band gap": "r²SCAN+SOC", "formation energy": "r²SCAN+SOC"}, "in_general": "The crystal is relaxed with density functional theory in a plane-wave PAW code, using r²SCAN, a meta-GGA functional, with spin. DFT starts from a learned potential's guess (PET-MAD or PET-OMat) where that lies near the starting structure, and from the starting structure too where the guess goes far. A few collinear magnetic orders are tried wherever a moment survives, and the relaxation keeps the starting symmetry unless such an order lowers it. All this is at 0 K, for perfectly ordered crystals, without zero-point energy, spin–orbit coupling, a Hubbard U or long-range dispersion forces."}, "values": {"volume_Å3_per_atom": 27.41, "density_g_per_cm3": 5.24, "formation_energy_eV_per_atom": -0.425, "cohesive_energy_eV_per_atom": 3.43, "band_gap_eV": 1.65, "least_direct_gap_eV": 1.65, "formation_energy_with_spin_orbit_eV_per_atom": -0.414, "band_gap_with_spin_orbit_eV": 1.51, "magnetic_order": "none"}, "structure": {"cell": {"a": 6.042, "c": 12.011}, "sites": [["Cu", "4a", 0, 0, 0], ["Al", "4b", 0, 0, 0.5], ["Te", "8d", 0.2417, 0.25, 0.125]], "relaxed_in": "r²SCAN", "starting_structure": "a calculated one from the Materials Project", "before_relaxation": {"space_group": "I-42d", "cell": {"a": 6.035, "c": 12.012}, "sites": [["Cu", "4a", 0, 0, 0], ["Al", "4b", 0, 0, 0.5], ["Te", "8d", 0.2416, 0.25, 0.125]]}}, "measured": ["Measured at an unlisted temperature: a = 5.976 Å and c = 11.804 Å (Hahn et al., Zeitschrift für anorganische und allgemeine Chemie 271, 153, 1953; COD 1542203). The relaxed volume is 4.0% larger. Only the cell is compared, since that entry's coordinates are uncertain."], "notes_on_the_results": {"notes": ["Relaxed CuAlTe₂: space group I-42d, 8 atoms in the primitive cell, 27.41 Å³ per atom, 5.24 g/cm³", "Neighbours: Cu has 4 Te at 2.58 Å [CuTe₄ tetrahedron]. Al has 4 Te at 2.64 Å [AlTe₄ tetrahedron]. Te has 2 Cu at 2.58 Å and 2 Al at 2.64 Å.", "Formation energy: −0.425 eV per atom, from fcc Cu (space group Fm-3m), fcc Al (space group Fm-3m) and trigonal Te (space group P3_121).", "Magnetism: no moments survive from a start with parallel spins.", "Band gap (r²SCAN): 1.65 eV, direct, at Γ.", "Band gap in r²SCAN, with spin–orbit coupling: 1.51 eV, against 1.65 eV without it. With it the gap is direct, or nearly so.", "In r²SCAN the coupling raises the formation energy by 0.011 eV per atom, to −0.414."]}, "run_times": {"this_calculation": ["r²SCAN single point, 3 runs (8 atoms): from 4 s (32 k-points) to 14 s (200 k-points) on 4 vCPUs, summing to 27 s.", "r²SCAN relaxation (8 atoms, 75 k-points, 4 steps): 14 s on 4 vCPUs (Intel Xeon 6975P-C).", "r²SCAN single point with band energies, 2 runs (8 atoms, 75 k-points): 9 s (bands at 27 k-points) and 33 s (bands at 49 k-points) on 4 vCPUs.", "r²SCAN+SOC single point with band energies (8 atoms, 32 k-points, bands at 9 k-points): 14 s on 4 vCPUs (Intel Xeon 6975P-C).", "r²SCAN+SOC single point with band energies (8 atoms, 32 k-points, with a search for the band edges over many further k-points): 13 s on 16 vCPUs (AMD EPYC).", "Together these used 9.9 vCPU-minutes."]}}